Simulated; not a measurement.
{"formula": "NaAg2SbCl6", "space_group": "R3", "property": "spin–orbit splittings at the band edges", "method": {"name": "r²SCAN with spin–orbit coupling", "program": "dft", "known_error": "In our tests on 11 semiconductors with no atom heavier than tellurium, r²SCAN's split-off energies were typically 5% under the measured ones (in Carrier and Wei, arXiv:cond-mat/0403409), while its gaps are usually too narrow, and its spin splittings have had only one test against measurement (Sakano et al., arXiv:1205.3005)."}, "notes": ["The bands, and so the gap, were made self-consistent with spin–orbit coupling, with no atom moved.", "Coordinates of k are in the reciprocal axes of the conventional cell.", "The remaining notes are on the crystal's structure and ground state.", "r²SCAN+rVV10 puts Cu's and Ag's filled d levels too high, so such a compound's gap is typically 1 to 2 eV too narrow, and can close.", "With spin–orbit coupling a gap in r²SCAN+rVV10 is usually too narrow, so it needn't be nearer the real one than the gap without."], "structure": {"cell": {"a": 6.924, "c": 18.053}, "sites": [["Na", "3a", 0, 0, 0], ["Ag", "3a", 0, 0, 0.2024], ["Ag", "3a", 0, 0, 0.7178], ["Sb", "3a", 0, 0, 0.5088], ["Cl", "9b", 0.0109, 0.6953, 0.0993], ["Cl", "9b", 0.0376, 0.3667, 0.265]], "relaxed_in": "r²SCAN+rVV10", "starting_structure": "a calculated one from the Alexandria database"}, "values": {"r²SCAN_gap_without_the_coupling_eV": 3.29, "r²SCAN_gap_with_the_coupling_eV": 3.09, "valence_top_at": "near k = (0, 0.03, 0.01)", "conduction_bottom_at": "near k = (0, 0.03, 0.53)", "valence_spin_splitting_meV": 4, "valence_spin_splitting_coefficient_α_eV_Å": 0.06, "conduction_spin_splitting_meV": 33}, "ground_state": {"method": "r²SCAN+rVV10", "program": "dft", "energy_above_hull_meV_per_atom": 37, "magnetic_order": "none"}, "notes_on_the_results": {"notes": ["Without the coupling, neither edge is a threefold level that lies clear of the other bands, so no split-off energy is given.", "Spins at the valence edge: the band's two branches lie 3.5 meV apart. The edge lies 0.030 Å⁻¹ from Γ, where time reversal makes them meet, and under 1 meV higher than the band there. Near Γ they part by 2αk, with a linear coefficient α of 0.06 eV Å in every direction. The spins keep mostly to one axis, along [0 0 1]. Their component along it makes up 100% of their squared length, with each direction of k weighted by its splitting squared. But the spin–orbit field that splits the branches keeps less to one axis than the spins do, since they follow it more fully along some axes than along others. The field's share, which is the largest α² over the sum of α² along α's three principal axes, is 35%, and counts as the overall share. Rashba's pattern makes up 0% of the spins' squared length, with the same weights.", "Spins at the conduction edge: the band's two branches lie 33 meV apart. The edge lies 0.188 Å⁻¹ from Γ, where time reversal makes them meet, and 27 meV lower than the band there. Near Γ they part by 2αk, with α of 0.44 eV Å across [0 0 1] and 0.12 along it. But the edge lies in a direction in which they part far less, so it has been moved by something else, and no linear coefficient describes it."]}, "run_times": {"this_property": ["r²SCAN single point, 2 runs (10 atoms): 11 s (50 k-points) and 21 s (196 k-points) on 4 vCPUs (Intel Xeon).", "r²SCAN single point with band energies, 2 runs (10 atoms, 50 k-points): 17 s (bands at 32 k-points) and 20 s (bands at 42 k-points) on 4 vCPUs (Intel Xeon).", "r²SCAN+SOC single point with band energies (10 atoms, 50 k-points, with a search for the band edges over many further k-points): 29 s on 16 vCPUs (Intel Xeon).", "Together these used 12 vCPU-minutes."]}}